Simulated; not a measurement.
{"material": "WIr on InGaAs₂(001)", "family": "metallic compounds on III–V and II–VI semiconductors", "design": {"semiconductor": "InGaAs2", "face": "(001)", "contact": "WIr"}, "name": "WIr on InGaAs₂(001)", "semiconductor": "InGaAs2", "semiconductor_face": "(001)", "contact": "WIr", "contact_structure": "relaxed from COD 1523681", "contact_space_group": "Pmma", "spin": "none, so any magnetic order is left out", "terminating_element": null, "segregated_element": null, "method": "Periodic cells of alternating semiconductor and contact, each with two interfaces and its own orientation of the contact, which takes the strain. The learned potential PET-MAD chose each cell's endings and arrangement. Our DFT code then relaxed all but the semiconductor's middle in r²SCAN (PAW, 480 eV). A barrier joins r²SCAN's Fermi level to the bulk's HSE06 band edges through the electrostatic potential in that middle, with spin–orbit coupling in the valence edge. It and the interface energy are means of the cell's two interfaces. The interface energy is against the bulk semiconductor and the strained contact, whose strain energy is the learned potential's, at the chemical potentials given, and against the pure element for any added atoms. A relaxation has settled once its forces are under 0.12 eV/Å and the next step promises under 0.03 eV, or once they are under 0.35 eV/Å and two steps have gained under 0.03 eV.", "check_against_measurements": {"summary": "This method failed its comparison with measurements on such contacts. Against 47 published barriers of cleanly laid contacts on III–V crystals, nearly all pure metals and two on an antimony-covered face, it was 0.30 eV off (root mean square), and 0.19 eV too low on average. The difference between two contacts on one crystal was 0.22 eV off, which is worse than the 0.17 eV of predicting none, though the difference between two semiconductors under one metal did beat that. These compounds, the ordered alloys and interface energies are unchecked. So these values are this method's, and aren't known to be a real contact's.", "properties": {}}, "notes": ["arsenic's chemical potential is against its layers as r²SCAN relaxed them, which lie much further apart than in grey arsenic", "every interface is clean and at 0 K; the search lets the outer 3 to 4 Å of each crystal mix, which for a reactive metal can take up most or all of the contact, as that may be only 11 Å thick", "the search is short and can miss the lowest arrangement, and the barriers have no image lowering or band bending", "the k-mesh is shifted to leave out the zone's centre, so states at a band's very edge aren't sampled; a negative barrier means that the Fermi level lies in the band, and its size is rough", "VASP supplied the band edges' small steps from the k-mesh to the true extrema, and the spin–orbit shift", "InGaAs₂ is an ordered crystal, which stands for the alloy with equal parts"], "caution": "Some of these results are doubtful; see the notes after them.", "electron_barrier_eV": 0.15, "hole_barrier_eV": 0.37, "hse06_band_gap_eV": 0.52, "interface_energy_J_per_m2": 1.39, "values_are": "means over the cells", "cells_without_a_result": 0, "barrier_standard_error_eV": 0.08, "barrier_standard_error_is": "from the 0.14 eV by which such a contact's cells usually scatter", "chemical_potentials_against_the_elements_eV": {"In": -0.53, "Ga": -0.53, "As": -0.26, "W": -0.3, "Ir": -0.3}, "cells": [{"contact_face": "(001)", "contact_strains_percent": [6.2, -1.1], "area_angstrom2": 51.8, "formula": "As24Ga16In12Ir24W16", "electron_barrier_eV": 0.07, "hole_barrier_eV": 0.44, "interface_energy_J_per_m2": 1.3, "rough_electron_barriers_at_the_semiconductors_upper_and_lower_faces_from_the_field_in_its_middle_eV": [0.13, 0.02], "depth_of_the_deepest_atom_whose_bonding_differs_from_the_bulks_angstrom": 4.4, "k_mesh": [6, 4, 1], "largest_force_eV_per_angstrom": 0.108, "relaxation_settled": true, "thickest_mixed_layer_angstrom": 0.0, "contact_atoms": 40, "contact_atoms_over_3.6_angstrom_from_the_semiconductors": 16, "structure_from_the_learned_potential": {"lattice_angstrom": [[4.154, 4.154, 0.0], [-8.308, 4.154, 0.0], [0.985, 0.128, 35.851]], "species": ["W", "W", "W", "W", "Ir", "Ir", "Ir", "Ir", "Ir", "Ir", "Ir", "Ir", "Ga", "Ga", "Ga", "As", "As", "In", "In", "In", "As", "As", "As", "Ga", "Ga", "Ga", "As", "As", "As", "In", "In", "In", "As", "As", "As", "Ga", "Ga", "Ga", "As", "As", "As", "In", "In", "In", "As", "As", "As", "Ga", "Ga", "Ga", "As", "As", "As", "In", "In", "In", "As", "As", "As", "Ga", "Ga", "Ga", "Ga", "As", "Ir", "Ir", "Ir", "Ir", "Ir", "Ir", "Ir", "Ir", "W", "W", "W", "W", "W", "W", "W", "W", "Ir", "Ir", "Ir", "Ir", "Ir", "Ir", "Ir", "Ir", "W", "W", "W", "W"], "cartesian_positions_angstrom": [[1.145, 1.748, -14.041], [-2.052, 4.781, -14.002], [-4.042, 2.759, -13.999], [3.227, 3.796, -13.994], [0.585, 4.31, -13.415], [-1.465, 2.196, -13.359], [-6.638, 3.276, -13.398], [-4.647, 5.31, -13.31], [-1.075, 5.788, -11.582], [0.261, 0.667, -11.623], [2.196, 2.901, -11.503], [-3.026, 3.745, -11.503], [-2.764, 1.242, -11.256], [-3.63, 6.395, -11.295], [-0.387, 3.218, -11.288], [-5.516, 4.083, -11.144], [3.035, 4.498, -9.641], [-6.283, 6.167, -8.932], [-1.995, 5.687, -8.998], [-2.337, 2.712, -8.818], [-0.114, 6.226, -7.231], [-4.114, 6.158, -7.384], [-0.059, 2.131, -7.321], [-4.154, 4.154, -5.92], [0.0, 0.0, -5.92], [0.0, 4.154, -5.92], [-6.231, 4.154, -4.557], [2.077, 4.154, -4.557], [-2.077, 4.154, -4.557], [-2.077, 6.231, -2.96], [2.077, 2.077, -2.96], [-2.077, 2.077, -2.96], [0.0, 6.231, -1.363], [-4.154, 6.231, -1.363], [0.0, 2.077, -1.363], [-4.154, 4.154, 0.0], [0.0, 0.0, 0.0], [0.0, 4.154, 0.0], [-6.231, 4.154, 1.363], [2.077, 4.154, 1.363], [-2.077, 4.154, 1.363], [-2.077, 6.231, 2.96], [2.077, 2.077, 2.96], [-2.077, 2.077, 2.96], [0.0, 6.231, 4.557], [-4.154, 6.231, 4.557], [0.0, 2.077, 4.557], [-4.154, 4.154, 5.92], [0.0, 0.0, 5.92], [0.0, 4.154, 5.92], [-6.226, 4.155, 7.265], [2.053, 4.16, 7.333], [-2.06, 4.149, 7.289], [-1.713, 6.249, 8.855], [-2.516, 2.11, 8.925], [-6.17, 6.197, 8.916], [-0.213, 1.839, 10.362], [-3.895, 5.834, 10.377], [0.235, 4.178, 10.981], [-4.42, 3.494, 10.888], [-1.353, 5.257, 12.457], [-4.103, 8.051, 12.606], [-6.179, 5.962, 12.619], [-2.754, 2.53, 12.599], [-0.343, 2.237, 12.896], [-3.74, 5.599, 12.924], [1.687, 4.26, 13.013], [-5.771, 3.53, 13.028], [-2.058, 3.897, 14.595], [0.044, 5.99, 14.625], [-5.166, 7.027, 14.889], [-7.247, 4.959, 14.88], [-4.625, 4.413, 15.365], [-2.551, 6.472, 15.37], [0.522, 3.425, 15.386], [-1.529, 1.34, 15.394], [-4.116, 8.061, 17.103], [-3.091, 2.867, 17.018], [-6.201, 5.986, 17.103], [-1.016, 4.947, 17.03], [1.581, 4.44, 17.76], [-5.675, 3.381, 17.762], [-0.497, 2.363, 17.755], [-3.6, 5.455, 17.754], [-5.152, 7.032, 19.477], [0.023, 5.984, 19.471], [-7.238, 4.95, 19.48], [-2.056, 3.905, 19.464], [-1.528, 1.316, 20.161], [-4.633, 4.421, 20.163], [0.528, 3.397, 20.16], [-2.57, 6.497, 20.175]]}, "structure_relaxed_in_r2scan": {"lattice_angstrom": [[4.154, 4.154, 0.0], [-8.308, 4.154, 0.0], [1.001, 0.149, 35.81]], "species": ["W", "W", "W", "W", "Ir", "Ir", "Ir", "Ir", "Ir", "Ir", "Ir", "Ir", "Ga", "Ga", "Ga", "As", "As", "In", "In", "In", "As", "As", "As", "Ga", "Ga", "Ga", "As", "As", "As", "In", "In", "In", "As", "As", "As", "Ga", "Ga", "Ga", "As", "As", "As", "In", "In", "In", "As", "As", "As", "Ga", "Ga", "Ga", "As", "As", "As", "In", "In", "In", "As", "As", "As", "Ga", "Ga", "Ga", "Ga", "As", "Ir", "Ir", "Ir", "Ir", "Ir", "Ir", "Ir", "Ir", "W", "W", "W", "W", "W", "W", "W", "W", "Ir", "Ir", "Ir", "Ir", "Ir", "Ir", "Ir", "Ir", "W", "W", "W", "W"], "cartesian_positions_angstrom": [[1.143, 1.744, -14.017], [-2.032, 4.785, -14.003], [-4.054, 2.739, -14.004], [3.232, 3.797, -14.003], [0.589, 4.316, -13.388], [-1.47, 2.186, -13.329], [-6.651, 3.284, -13.398], [-4.63, 5.306, -13.287], [-1.097, 5.827, -11.588], [0.309, 0.683, -11.578], [2.172, 2.925, -11.522], [-3.03, 3.744, -11.484], [-2.788, 1.252, -11.226], [-3.627, 6.408, -11.308], [-0.425, 3.248, -11.281], [-5.519, 4.098, -11.141], [3.017, 4.429, -9.62], [-6.307, 6.075, -8.968], [-1.994, 5.716, -9.009], [-2.293, 2.668, -8.828], [-0.102, 6.222, -7.222], [-4.131, 6.16, -7.38], [-0.061, 2.133, -7.312], [-4.154, 4.154, -5.92], [0.0, 0.0, -5.92], [0.0, 4.154, -5.92], [-6.231, 4.154, -4.557], [2.077, 4.154, -4.557], [-2.077, 4.154, -4.557], [-2.077, 6.231, -2.96], [2.077, 2.077, -2.96], [-2.077, 2.077, -2.96], [0.0, 6.231, -1.363], [-4.154, 6.231, -1.363], [0.0, 2.077, -1.363], [-4.154, 4.154, 0.0], [0.0, 0.0, 0.0], [0.0, 4.154, 0.0], [-6.231, 4.154, 1.363], [2.077, 4.154, 1.363], [-2.077, 4.154, 1.363], [-2.077, 6.231, 2.96], [2.077, 2.077, 2.96], [-2.077, 2.077, 2.96], [0.0, 6.231, 4.557], [-4.154, 6.231, 4.557], [0.0, 2.077, 4.557], [-4.154, 4.154, 5.92], [0.0, 0.0, 5.92], [0.0, 4.154, 5.92], [-6.234, 4.153, 7.248], [2.053, 4.174, 7.332], [-2.067, 4.122, 7.286], [-1.785, 6.232, 8.848], [-2.556, 2.095, 8.977], [-6.171, 6.191, 8.904], [-0.193, 1.869, 10.357], [-3.94, 5.797, 10.384], [0.236, 4.159, 11.053], [-4.488, 3.45, 10.82], [-1.353, 5.301, 12.49], [-4.076, 8.058, 12.598], [-6.184, 5.993, 12.657], [-2.776, 2.599, 12.576], [-0.349, 2.271, 12.871], [-3.744, 5.579, 12.912], [1.721, 4.312, 13.004], [-5.752, 3.549, 13.001], [-2.028, 3.919, 14.581], [0.048, 5.998, 14.616], [-5.132, 7.055, 14.832], [-7.24, 4.961, 14.828], [-4.627, 4.448, 15.353], [-2.523, 6.492, 15.372], [0.561, 3.428, 15.371], [-1.512, 1.351, 15.397], [-4.104, 8.08, 17.075], [-3.083, 2.889, 17.002], [-6.183, 6.006, 17.07], [-0.983, 4.957, 17.02], [1.604, 4.453, 17.735], [-5.665, 3.396, 17.734], [-0.482, 2.379, 17.736], [-3.58, 5.472, 17.73], [-5.14, 7.044, 19.448], [0.042, 5.994, 19.434], [-7.214, 4.974, 19.444], [-2.044, 3.916, 19.444], [-1.51, 1.326, 20.136], [-4.625, 4.44, 20.131], [0.545, 3.408, 20.137], [-2.555, 6.514, 20.145]]}}, {"contact_face": "(101)", "contact_strains_percent": [0.1, -5.1], "area_angstrom2": 103.5, "formula": "As53Ga31In24Ir60W48", "electron_barrier_eV": 0.26, "hole_barrier_eV": 0.26, "interface_energy_J_per_m2": 1.35, "depth_of_the_deepest_atom_whose_bonding_differs_from_the_bulks_angstrom": 4.1, "k_mesh": [4, 2, 1], "largest_force_eV_per_angstrom": 0.038, "relaxation_settled": true, "thickest_mixed_layer_angstrom": 0.0, "contact_atoms": 108, "contact_atoms_over_3.6_angstrom_from_the_semiconductors": 70, "structure_from_the_learned_potential": {"lattice_angstrom": [[8.308, 0.0, 0.0], [0.0, 12.462, 0.0], [-2.919, -4.764, 41.081]], "species": ["W", "W", "W", "W", "W", "W", "W", "W", "W", "W", "W", "W", "Ir", "Ir", "Ir", "Ir", "Ir", "Ir", "Ir", "Ir", "Ir", "Ir", "Ir", "Ir", "As", "Ga", "Ga", "Ga", "As", "Ga", "Ga", "Ga", "As", "As", "As", "As", "In", "In", "In", "In", "In", "In", "As", "As", "As", "As", "As", "As", "Ga", "Ga", "Ga", "Ga", "Ga", "Ga", "As", "As", "As", "As", "As", "As", "In", "In", "In", "In", "In", "In", "As", "As", "As", "As", "As", "As", "Ga", "Ga", "Ga", "Ga", "Ga", "Ga", "As", "As", "As", "As", "As", "As", "In", "In", "In", "In", "In", "In", "As", "As", "As", "As", "As", "As", "Ga", "Ga", "Ga", "Ga", "Ga", "Ga", "As", "As", "As", "As", "As", "As", "In", "In", "In", "In", "In", "In", "As", "As", "As", "As", "As", "As", "Ga", "Ga", "Ga", "Ga", "Ga", "Ga", "As", "As", "Ga", "As", "As", "As", "Ir", "Ir", "Ir", "Ir", "Ir", "Ir", "Ir", "Ir", "Ir", "Ir", "Ir", "Ir", "W", "W", "W", "W", "W", "W", "W", "W", "W", "W", "W", "W", "Ir", "Ir", "Ir", "Ir", "Ir", "Ir", "Ir", "Ir", "Ir", "Ir", "Ir", "Ir", "W", "W", "W", "W", "W", "W", "W", "W", "W", "W", "W", "W", "Ir", "Ir", "Ir", "Ir", "Ir", "Ir", "Ir", "Ir", "Ir", "Ir", "Ir", "Ir", "W", "W", "W", "W", "W", "W", "W", "W", "W", "W", "W", "W", "Ir", "Ir", "Ir", "Ir", "Ir", "Ir", "Ir", "Ir", "Ir", "Ir", "Ir", "Ir"], "cartesian_positions_angstrom": [[0.697, 10.868, -14.927], [0.692, 4.63, -14.943], [3.486, 4.625, -14.91], [6.228, 10.867, -14.883], [6.24, 4.625, -14.895], [3.462, 10.879, -14.871], [6.25, 2.05, -14.534], [0.691, 8.276, -14.538], [3.482, 8.262, -14.527], [0.691, 2.01, -14.533], [6.222, 8.231, -14.522], [3.466, 2.033, -14.518], [2.074, 6.353, -13.354], [7.599, 0.1, -13.333], [7.645, 6.346, -13.356], [4.828, 6.308, -13.318], [2.062, 0.104, -13.28], [4.861, 0.186, -13.226], [2.038, 3.562, -12.871], [2.065, 9.812, -12.81], [4.9, 9.818, -12.776], [7.595, 9.786, -12.783], [7.675, 3.552, -12.771], [4.896, 3.468, -12.634], [6.42, 1.622, -11.696], [0.483, 7.798, -11.693], [3.726, 7.933, -11.67], [3.217, 1.724, -11.569], [0.589, 11.569, -11.498], [6.393, 5.478, -11.463], [3.269, 5.217, -11.409], [3.568, 11.467, -11.325], [6.232, 9.194, -10.739], [0.917, 3.756, -10.684], [4.97, 3.987, -10.059], [2.072, 8.345, -9.968], [2.112, 1.794, -9.008], [6.113, 6.587, -8.964], [2.22, 10.856, -8.888], [1.929, 5.903, -8.885], [6.201, 1.457, -8.85], [6.285, 11.011, -8.802], [0.087, 10.439, -7.318], [8.325, 2.035, -7.35], [8.177, 6.227, -7.305], [4.233, 10.398, -7.237], [4.127, 2.046, -7.28], [4.071, 6.238, -7.309], [0.0, 0.0, -5.92], [8.308, 4.154, -5.92], [8.308, 8.308, -5.92], [4.154, 12.462, -5.92], [4.154, 4.154, -5.92], [4.154, 8.308, -5.92], [6.231, 0.0, -4.557], [6.231, 4.154, -4.557], [6.231, 8.308, -4.557], [2.077, 12.462, -4.557], [2.077, 4.154, -4.557], [2.077, 8.308, -4.557], [6.231, 10.385, -2.96], [6.231, 2.077, -2.96], [6.231, 6.231, -2.96], [2.077, 10.385, -2.96], [2.077, 2.077, -2.96], [2.077, 6.231, -2.96], [0.0, 10.385, -1.363], [8.308, 2.077, -1.363], [8.308, 6.231, -1.363], [4.154, 10.385, -1.363], [4.154, 2.077, -1.363], [4.154, 6.231, -1.363], [0.0, 0.0, 0.0], [8.308, 4.154, 0.0], [8.308, 8.308, 0.0], [4.154, 12.462, 0.0], [4.154, 4.154, 0.0], [4.154, 8.308, 0.0], [6.231, 0.0, 1.363], [6.231, 4.154, 1.363], [6.231, 8.308, 1.363], [2.077, 12.462, 1.363], [2.077, 4.154, 1.363], [2.077, 8.308, 1.363], [6.231, 10.385, 2.96], [6.231, 2.077, 2.96], [6.231, 6.231, 2.96], [2.077, 10.385, 2.96], [2.077, 2.077, 2.96], [2.077, 6.231, 2.96], [0.0, 10.385, 4.557], [8.308, 2.077, 4.557], [8.308, 6.231, 4.557], [4.154, 10.385, 4.557], [4.154, 2.077, 4.557], [4.154, 6.231, 4.557], [0.0, 0.0, 5.92], [8.308, 4.154, 5.92], [8.308, 8.308, 5.92], [4.154, 12.462, 5.92], [4.154, 4.154, 5.92], [4.154, 8.308, 5.92], [6.234, 0.036, 7.317], [6.218, 4.106, 7.331], [6.252, 8.173, 7.273], [2.081, 12.467, 7.294], [2.082, 4.094, 7.281], [2.062, 8.3, 7.24], [6.47, 10.304, 8.723], [2.004, 6.209, 8.79], [2.004, 10.357, 8.851], [6.18, 6.124, 9.012], [2.01, 2.038, 8.969], [6.37, 2.081, 9.045], [4.281, 9.931, 10.148], [0.078, 2.904, 10.495], [3.961, 6.225, 10.521], [0.008, 10.914, 10.457], [8.335, 6.454, 10.515], [4.143, 1.917, 10.567], [4.491, 12.052, 11.147], [8.323, 8.732, 11.407], [4.031, 8.26, 11.996], [0.514, 5.335, 12.659], [3.358, 5.333, 12.721], [0.389, 2.281, 12.804], [6.118, 5.014, 12.874], [6.255, 11.918, 13.075], [3.508, 2.488, 12.911], [1.816, 8.788, 13.114], [3.141, 11.747, 13.2], [6.466, 8.697, 13.309], [4.732, 6.846, 14.273], [1.91, 3.898, 14.277], [1.927, 0.976, 14.406], [4.722, 0.948, 14.482], [1.919, 6.703, 14.343], [7.449, 6.712, 14.362], [7.477, 0.948, 14.52], [7.472, 4.028, 14.736], [4.715, 4.078, 14.727], [7.421, 10.588, 14.824], [4.682, 10.634, 14.839], [1.891, 10.542, 14.858], [0.539, 8.481, 15.866], [3.314, 8.492, 15.897], [6.079, 8.532, 15.936], [3.26, 2.39, 16.176], [6.103, 2.336, 16.203], [0.606, 2.405, 16.216], [3.327, 5.821, 16.374], [0.543, 12.198, 16.487], [6.091, 5.85, 16.413], [0.571, 5.794, 16.417], [3.318, 12.2, 16.508], [6.085, 12.151, 16.558], [1.927, 10.206, 17.651], [1.948, 4.016, 17.847], [7.482, 10.192, 17.651], [7.47, 4.013, 17.787], [4.69, 10.191, 17.663], [4.705, 4.015, 17.762], [1.93, 7.546, 18.06], [1.936, 1.363, 18.279], [7.479, 7.543, 18.078], [7.476, 1.359, 18.275], [4.689, 7.543, 18.08], [4.697, 1.363, 18.262], [0.545, 5.673, 19.401], [0.55, 11.839, 19.372], [6.088, 5.667, 19.394], [6.087, 11.844, 19.369], [3.323, 5.671, 19.397], [3.315, 11.839, 19.367], [0.55, 9.237, 19.814], [0.544, 3.033, 19.953], [6.087, 9.238, 19.811], [6.086, 3.033, 19.938], [3.311, 9.237, 19.818], [3.328, 3.032, 19.953], [1.932, 7.338, 21.06], [1.934, 1.076, 21.095], [7.471, 7.341, 21.061], [7.472, 1.075, 21.095], [4.703, 7.342, 21.058], [4.703, 1.073, 21.091], [1.934, 4.714, 21.567], [1.932, 10.896, 21.528], [7.472, 4.713, 21.566], [7.474, 10.893, 21.526], [4.703, 4.714, 21.566], [4.7, 10.892, 21.525], [0.549, 2.76, 22.755], [0.553, 8.982, 22.747], [6.087, 2.76, 22.75], [6.088, 8.982, 22.74], [3.318, 2.76, 22.751], [3.315, 8.982, 22.741], [0.548, 6.386, 23.249], [0.549, 0.134, 23.242], [6.085, 6.382, 23.246], [6.088, 0.134, 23.232], [3.315, 6.387, 23.244], [3.318, 0.134, 23.244], [1.931, 4.455, 24.438], [1.934, 10.666, 24.425], [7.475, 4.45, 24.436], [7.474, 10.667, 24.418], [4.693, 4.45, 24.437], [4.702, 10.666, 24.414], [1.937, 1.787, 24.903], [1.935, 8.02, 24.931], [7.474, 1.788, 24.899], [7.476, 8.028, 24.908], [4.702, 1.786, 24.905], [4.696, 8.02, 24.902]]}, "structure_relaxed_in_r2scan": {"lattice_angstrom": [[8.308, 0.0, 0.0], [0.0, 12.462, 0.0], [-2.964, -4.781, 41.11]], "species": ["W", "W", "W", "W", "W", "W", "W", "W", "W", "W", "W", "W", "Ir", "Ir", "Ir", "Ir", "Ir", "Ir", "Ir", "Ir", "Ir", "Ir", "Ir", "Ir", "As", "Ga", "Ga", "Ga", "As", "Ga", "Ga", "Ga", "As", "As", "As", "As", "In", "In", "In", "In", "In", "In", "As", "As", "As", "As", "As", "As", "Ga", "Ga", "Ga", "Ga", "Ga", "Ga", "As", "As", "As", "As", "As", "As", "In", "In", "In", "In", "In", "In", "As", "As", "As", "As", "As", "As", "Ga", "Ga", "Ga", "Ga", "Ga", "Ga", "As", "As", "As", "As", "As", "As", "In", "In", "In", "In", "In", "In", "As", "As", "As", "As", "As", "As", "Ga", "Ga", "Ga", "Ga", "Ga", "Ga", "As", "As", "As", "As", "As", "As", "In", "In", "In", "In", "In", "In", "As", "As", "As", "As", "As", "As", "Ga", "Ga", "Ga", "Ga", "Ga", "Ga", "As", "As", "Ga", "As", "As", "As", "Ir", "Ir", "Ir", "Ir", "Ir", "Ir", "Ir", "Ir", "Ir", "Ir", "Ir", "Ir", "W", "W", "W", "W", "W", "W", "W", "W", "W", "W", "W", "W", "Ir", "Ir", "Ir", "Ir", "Ir", "Ir", "Ir", "Ir", "Ir", "Ir", "Ir", "Ir", "W", "W", "W", "W", "W", "W", "W", "W", "W", "W", "W", "W", "Ir", "Ir", "Ir", "Ir", "Ir", "Ir", "Ir", "Ir", "Ir", "Ir", "Ir", "Ir", "W", "W", "W", "W", "W", "W", "W", "W", "W", "W", "W", "W", "Ir", "Ir", "Ir", "Ir", "Ir", "Ir", "Ir", "Ir", "Ir", "Ir", "Ir", "Ir"], "cartesian_positions_angstrom": [[0.739, 10.868, -14.896], [0.748, 4.635, -14.936], [3.514, 4.597, -14.922], [6.291, 10.889, -14.841], [6.286, 4.572, -14.89], [3.502, 10.903, -14.837], [6.275, 2.028, -14.615], [0.731, 8.284, -14.505], [3.535, 8.282, -14.498], [0.744, 2.015, -14.646], [6.268, 8.232, -14.489], [3.502, 2.021, -14.599], [2.116, 6.32, -13.381], [7.668, 0.192, -13.295], [7.681, 6.276, -13.389], [4.874, 6.217, -13.339], [2.085, 0.142, -13.266], [4.89, 0.29, -13.151], [2.092, 3.475, -12.915], [2.119, 9.854, -12.813], [4.945, 9.897, -12.799], [7.648, 9.865, -12.772], [7.724, 3.377, -12.8], [4.91, 3.28, -12.635], [6.437, 1.509, -11.598], [0.488, 7.782, -11.772], [3.93, 7.891, -11.713], [3.186, 1.625, -11.514], [0.648, 11.605, -11.44], [6.455, 5.306, -11.524], [3.333, 5.174, -11.483], [3.642, 11.461, -11.249], [6.277, 9.267, -10.731], [0.955, 3.832, -10.718], [4.955, 3.986, -10.056], [2.158, 8.342, -10.113], [2.091, 1.865, -9.004], [6.123, 6.692, -9.084], [2.226, 10.753, -8.88], [1.922, 5.95, -8.899], [6.196, 1.412, -8.784], [6.291, 11.03, -8.77], [0.09, 10.42, -7.299], [8.323, 2.047, -7.332], [8.15, 6.24, -7.332], [4.245, 10.392, -7.224], [4.115, 2.057, -7.268], [4.107, 6.241, -7.349], [0.0, 0.0, -5.92], [8.308, 4.154, -5.92], [8.308, 8.308, -5.92], [4.154, 12.462, -5.92], [4.154, 4.154, -5.92], [4.154, 8.308, -5.92], [6.231, 0.0, -4.557], [6.231, 4.154, -4.557], [6.231, 8.308, -4.557], [2.077, 12.462, -4.557], [2.077, 4.154, -4.557], [2.077, 8.308, -4.557], [6.231, 10.385, -2.96], [6.231, 2.077, -2.96], [6.231, 6.231, -2.96], [2.077, 10.385, -2.96], [2.077, 2.077, -2.96], [2.077, 6.231, -2.96], [0.0, 10.385, -1.363], [8.308, 2.077, -1.363], [8.308, 6.231, -1.363], [4.154, 10.385, -1.363], [4.154, 2.077, -1.363], [4.154, 6.231, -1.363], [0.0, 0.0, 0.0], [8.308, 4.154, 0.0], [8.308, 8.308, 0.0], [4.154, 12.462, 0.0], [4.154, 4.154, 0.0], [4.154, 8.308, 0.0], [6.231, 0.0, 1.363], [6.231, 4.154, 1.363], [6.231, 8.308, 1.363], [2.077, 12.462, 1.363], [2.077, 4.154, 1.363], [2.077, 8.308, 1.363], [6.231, 10.385, 2.96], [6.231, 2.077, 2.96], [6.231, 6.231, 2.96], [2.077, 10.385, 2.96], [2.077, 2.077, 2.96], [2.077, 6.231, 2.96], [0.0, 10.385, 4.557], [8.308, 2.077, 4.557], [8.308, 6.231, 4.557], [4.154, 10.385, 4.557], [4.154, 2.077, 4.557], [4.154, 6.231, 4.557], [0.0, 0.0, 5.92], [8.308, 4.154, 5.92], [8.308, 8.308, 5.92], [4.154, 12.462, 5.92], [4.154, 4.154, 5.92], [4.154, 8.308, 5.92], [6.237, 0.073, 7.3], [6.218, 4.108, 7.336], [6.257, 8.179, 7.274], [2.073, 12.502, 7.281], [2.084, 4.124, 7.299], [2.055, 8.306, 7.244], [6.524, 10.338, 8.68], [1.984, 6.242, 8.845], [1.92, 10.389, 8.818], [6.182, 6.136, 9.02], [2.012, 2.062, 8.984], [6.371, 2.093, 9.074], [4.264, 10.075, 9.974], [0.085, 2.892, 10.531], [3.979, 6.263, 10.558], [-0.012, 10.919, 10.497], [8.304, 6.476, 10.576], [4.136, 1.959, 10.592], [4.456, 12.1, 11.16], [8.275, 8.759, 11.531], [4.045, 8.437, 11.77], [0.521, 5.344, 12.735], [3.336, 5.34, 12.766], [0.378, 2.336, 12.876], [6.102, 4.977, 12.894], [6.244, 11.914, 13.045], [3.535, 2.517, 12.965], [1.922, 8.745, 13.1], [3.116, 11.72, 13.189], [6.2, 8.698, 13.29], [4.725, 6.719, 14.426], [1.922, 3.894, 14.388], [1.933, 0.957, 14.451], [4.72, 0.877, 14.505], [1.922, 6.688, 14.402], [7.428, 6.708, 14.422], [7.464, 0.924, 14.542], [7.472, 3.998, 14.75], [4.719, 3.992, 14.773], [7.444, 10.522, 14.901], [4.724, 10.576, 14.792], [1.909, 10.48, 14.914], [0.536, 8.425, 15.913], [3.311, 8.434, 15.93], [6.074, 8.456, 15.972], [3.258, 2.315, 16.208], [6.111, 2.278, 16.238], [0.588, 2.341, 16.239], [3.314, 5.751, 16.433], [0.538, 12.171, 16.485], [6.091, 5.792, 16.466], [0.55, 5.733, 16.442], [3.337, 12.151, 16.509], [6.082, 12.102, 16.556], [1.928, 10.179, 17.7], [1.935, 3.952, 17.859], [7.48, 10.163, 17.694], [7.47, 3.95, 17.829], [4.695, 10.147, 17.678], [4.697, 3.952, 17.816], [1.929, 7.516, 18.094], [1.932, 1.299, 18.291], [7.476, 7.508, 18.106], [7.48, 1.294, 18.289], [4.69, 7.5, 18.113], [4.693, 1.298, 18.273], [0.539, 5.626, 19.447], [0.548, 11.793, 19.421], [6.086, 5.611, 19.441], [6.083, 11.804, 19.411], [3.32, 5.625, 19.443], [3.319, 11.796, 19.41], [0.547, 9.214, 19.83], [0.541, 3.01, 19.959], [6.085, 9.222, 19.82], [6.083, 3.01, 19.946], [3.311, 9.218, 19.829], [3.323, 3.01, 19.952], [1.932, 7.301, 21.074], [1.933, 1.057, 21.11], [7.467, 7.302, 21.078], [7.471, 1.059, 21.111], [4.701, 7.3, 21.076], [4.699, 1.056, 21.11], [1.93, 4.664, 21.594], [1.931, 10.862, 21.552], [7.469, 4.669, 21.597], [7.471, 10.861, 21.547], [4.7, 4.664, 21.6], [4.697, 10.857, 21.547], [0.549, 2.717, 22.818], [0.547, 8.934, 22.769], [6.087, 2.716, 22.82], [6.086, 8.933, 22.767], [3.313, 2.716, 22.812], [3.316, 8.929, 22.773], [0.543, 6.354, 23.235], [0.546, 0.13, 23.234], [6.082, 6.354, 23.24], [6.087, 0.126, 23.229], [3.317, 6.353, 23.238], [3.314, 0.13, 23.235], [1.932, 4.445, 24.502], [1.929, 10.644, 24.417], [7.476, 4.438, 24.506], [7.472, 10.648, 24.406], [4.695, 4.437, 24.503], [4.695, 10.655, 24.41], [1.938, 1.767, 24.933], [1.934, 7.978, 24.92], [7.474, 1.766, 24.929], [7.472, 7.984, 24.902], [4.694, 1.761, 24.923], [4.696, 7.994, 24.905]]}}, {"contact_face": "(010)", "contact_strains_percent": [4.3, -3.8], "area_angstrom2": 86.3, "formula": "As45Ga23In20Ir41W32", "electron_barrier_eV": 0.1, "hole_barrier_eV": 0.42, "interface_energy_J_per_m2": 1.52, "rough_electron_barriers_at_the_semiconductors_upper_and_lower_faces_from_the_field_in_its_middle_eV": [0.0, 0.2], "depth_of_the_deepest_atom_whose_bonding_differs_from_the_bulks_angstrom": 4.6, "k_mesh": [4, 4, 1], "largest_force_eV_per_angstrom": 0.318, "relaxation_settled": true, "thickest_mixed_layer_angstrom": 1.4, "contact_atoms": 73, "contact_atoms_over_3.6_angstrom_from_the_semiconductors": 40, "structure_from_the_learned_potential": {"lattice_angstrom": [[4.154, 8.308, 0.0], [-8.308, 4.154, 0.0], [1.748, 2.022, 38.057]], "species": ["Ir", "Ir", "Ir", "Ir", "Ir", "Ir", "Ir", "Ir", "W", "W", "W", "W", "W", "W", "W", "W", "Ir", "Ir", "Ir", "Ir", "Ir", "Ir", "Ir", "Ir", "As", "As", "As", "Ga", "Ga", "As", "As", "Ga", "Ga", "Ga", "Ga", "As", "As", "As", "As", "As", "In", "In", "In", "In", "In", "As", "As", "As", "As", "As", "Ga", "Ga", "Ga", "Ga", "Ga", "As", "As", "As", "As", "As", "In", "In", "In", "In", "In", "As", "As", "As", "As", "As", "Ga", "Ga", "Ga", "Ga", "Ga", "As", "As", "As", "As", "As", "In", "In", "In", "In", "In", "As", "As", "As", "As", "As", "Ga", "Ga", "Ga", "Ga", "Ga", "As", "As", "As", "As", "As", "In", "In", "In", "In", "Ir", "In", "As", "As", "Ga", "Ga", "As", "As", "As", "Ir", "Ir", "Ir", "Ir", "Ir", "Ir", "Ir", "Ir", "W", "W", "W", "W", "W", "W", "W", "W", "Ir", "Ir", "Ir", "Ir", "Ir", "Ir", "Ir", "Ir", "W", "W", "W", "W", "W", "W", "W", "W", "Ir", "Ir", "Ir", "Ir", "Ir", "Ir", "Ir", "Ir", "W", "W", "W", "W", "W", "W", "W", "W"], "cartesian_positions_angstrom": [[1.48, 4.205, -17.404], [-0.623, 10.423, -17.403], [3.533, 8.355, -17.407], [-2.239, 3.438, -17.38], [-2.688, 6.248, -17.367], [-6.392, 5.52, -17.372], [-4.326, 9.694, -17.327], [-0.199, 7.595, -17.327], [-0.121, 2.512, -16.061], [-2.697, 11.454, -16.032], [-0.594, 5.222, -15.995], [1.901, 6.565, -15.976], [1.397, 9.299, -15.983], [-2.294, 8.608, -15.949], [-4.75, 7.333, -15.915], [-4.266, 4.504, -15.893], [3.63, 8.546, -14.702], [-0.699, 10.408, -14.68], [-2.594, 6.209, -14.629], [1.434, 4.124, -14.636], [-2.259, 3.174, -14.628], [-6.362, 5.47, -14.617], [-4.401, 9.805, -14.48], [-0.164, 7.652, -14.455], [-0.489, 5.48, -13.422], [-2.733, 11.497, -13.418], [-0.059, 2.388, -13.384], [2.152, 7.259, -13.249], [-2.529, 8.382, -13.247], [-4.469, 5.967, -13.112], [-3.568, 2.467, -12.712], [-5.306, 8.301, -12.647], [0.15, 8.448, -11.879], [-0.181, 4.015, -11.392], [-4.265, 4.31, -11.302], [2.32, 8.192, -10.712], [-2.013, 8.399, -10.71], [-6.518, 4.196, -10.52], [2.016, 4.158, -10.403], [-2.174, 4.181, -10.09], [-2.097, 10.444, -8.976], [2.091, 6.325, -8.912], [-2.092, 1.862, -8.866], [-6.218, 6.156, -8.851], [-2.027, 6.463, -8.861], [-4.198, 2.035, -7.307], [-4.129, 6.266, -7.286], [-4.144, 10.373, -7.304], [-0.005, 2.06, -7.277], [0.04, 6.268, -7.275], [-4.154, 4.154, -5.92], [-4.154, 8.308, -5.92], [0.0, 0.0, -5.92], [0.0, 4.154, -5.92], [0.0, 8.308, -5.92], [-6.231, 4.154, -4.557], [2.077, 4.154, -4.557], [2.077, 8.308, -4.557], [-2.077, 4.154, -4.557], [-2.077, 8.308, -4.557], [-2.077, 10.385, -2.96], [-6.231, 6.231, -2.96], [2.077, 6.231, -2.96], [-2.077, 2.077, -2.96], [-2.077, 6.231, -2.96], [-4.154, 2.077, -1.363], [-4.154, 6.231, -1.363], [-4.154, 10.385, -1.363], [0.0, 2.077, -1.363], [0.0, 6.231, -1.363], [-4.154, 4.154, 0.0], [-4.154, 8.308, 0.0], [0.0, 0.0, 0.0], [0.0, 4.154, 0.0], [0.0, 8.308, 0.0], [-6.231, 4.154, 1.363], [2.077, 4.154, 1.363], [2.077, 8.308, 1.363], [-2.077, 4.154, 1.363], [-2.077, 8.308, 1.363], [-2.077, 10.385, 2.96], [-6.231, 6.231, 2.96], [2.077, 6.231, 2.96], [-2.077, 2.077, 2.96], [-2.077, 6.231, 2.96], [-4.154, 2.077, 4.557], [-4.154, 6.231, 4.557], [-4.154, 10.385, 4.557], [0.0, 2.077, 4.557], [0.0, 6.231, 4.557], [-4.154, 4.154, 5.92], [-4.154, 8.308, 5.92], [0.0, 0.0, 5.92], [0.0, 4.154, 5.92], [0.0, 8.308, 5.92], [-6.288, 4.522, 7.39], [2.111, 3.902, 7.385], [2.092, 8.327, 7.216], [-2.078, 4.066, 7.303], [-2.06, 8.412, 7.235], [2.354, 6.187, 8.637], [-2.315, 6.266, 8.626], [-3.086, 10.441, 8.578], [-1.846, 1.959, 8.986], [-6.63, 4.483, 9.811], [-5.833, 7.007, 9.957], [0.051, 9.456, 10.408], [-4.762, 3.519, 10.892], [1.179, 6.276, 10.976], [-2.803, 6.363, 11.14], [3.741, 8.537, 11.1], [-3.153, 9.325, 11.184], [-0.736, 3.426, 11.163], [1.129, 1.959, 12.273], [-0.949, 8.289, 12.324], [-4.676, 7.674, 12.337], [-2.986, 4.143, 12.386], [1.518, 9.599, 12.395], [-2.55, 11.644, 12.394], [3.257, 6.355, 12.392], [-0.597, 5.495, 12.405], [1.559, 4.444, 13.662], [-5.09, 5.218, 13.658], [1.088, 7.23, 13.692], [-0.936, 3.066, 13.715], [-0.471, 10.677, 13.73], [-3.007, 9.302, 13.764], [3.636, 8.638, 13.777], [-2.626, 6.517, 13.779], [1.132, 2.07, 15.082], [-2.586, 11.702, 15.124], [3.204, 6.225, 15.111], [-0.95, 8.293, 15.118], [-3.015, 4.124, 15.115], [-4.675, 7.569, 15.108], [-0.517, 5.473, 15.127], [1.578, 9.619, 15.147], [-3.018, 9.326, 16.522], [1.127, 7.237, 16.494], [-5.098, 5.179, 16.452], [-0.939, 3.087, 16.51], [1.57, 4.453, 16.466], [-2.597, 6.516, 16.517], [3.649, 8.601, 16.519], [-0.511, 10.679, 16.496], [3.217, 6.218, 17.89], [-0.95, 8.29, 17.903], [1.136, 2.064, 17.879], [-3.03, 4.134, 17.889], [-4.655, 7.552, 17.904], [-0.511, 5.468, 17.9], [-2.581, 11.707, 17.913], [1.562, 9.623, 17.92], [-3.004, 9.332, 19.344], [1.134, 7.236, 19.281], [-5.097, 5.17, 19.268], [-0.953, 3.08, 19.298], [1.578, 4.45, 19.263], [-2.58, 6.517, 19.331], [3.648, 8.611, 19.324], [-0.516, 10.667, 19.327]]}, "structure_relaxed_in_r2scan": {"lattice_angstrom": [[4.154, 8.308, 0.0], [-8.308, 4.154, 0.0], [1.744, 1.954, 37.939]], "species": ["Ir", "Ir", "Ir", "Ir", "Ir", "Ir", "Ir", "Ir", "W", "W", "W", "W", "W", "W", "W", "W", "Ir", "Ir", "Ir", "Ir", "Ir", "Ir", "Ir", "Ir", "As", "As", "As", "Ga", "Ga", "As", "As", "Ga", "Ga", "Ga", "Ga", "As", "As", "As", "As", "As", "In", "In", "In", "In", "In", "As", "As", "As", "As", "As", "Ga", "Ga", "Ga", "Ga", "Ga", "As", "As", "As", "As", "As", "In", "In", "In", "In", "In", "As", "As", "As", "As", "As", "Ga", "Ga", "Ga", "Ga", "Ga", "As", "As", "As", "As", "As", "In", "In", "In", "In", "In", "As", "As", "As", "As", "As", "Ga", "Ga", "Ga", "Ga", "Ga", "As", "As", "As", "As", "As", "In", "In", "In", "In", "Ir", "In", "As", "As", "Ga", "Ga", "As", "As", "As", "Ir", "Ir", "Ir", "Ir", "Ir", "Ir", "Ir", "Ir", "W", "W", "W", "W", "W", "W", "W", "W", "Ir", "Ir", "Ir", "Ir", "Ir", "Ir", "Ir", "Ir", "W", "W", "W", "W", "W", "W", "W", "W", "Ir", "Ir", "Ir", "Ir", "Ir", "Ir", "Ir", "Ir", "W", "W", "W", "W", "W", "W", "W", "W"], "cartesian_positions_angstrom": [[1.481, 4.237, -17.387], [-0.618, 10.444, -17.379], [3.514, 8.366, -17.398], [-2.248, 3.456, -17.369], [-2.686, 6.27, -17.375], [-6.386, 5.568, -17.367], [-4.314, 9.723, -17.325], [-0.189, 7.619, -17.33], [-0.128, 2.521, -16.06], [-2.673, 11.516, -16.054], [-0.59, 5.242, -15.973], [1.894, 6.552, -15.981], [1.39, 9.338, -16.004], [-2.289, 8.594, -15.971], [-4.747, 7.364, -15.954], [-4.22, 4.555, -15.926], [3.638, 8.556, -14.706], [-0.774, 10.396, -14.642], [-2.591, 6.296, -14.638], [1.445, 4.148, -14.639], [-2.31, 3.122, -14.615], [-6.349, 5.517, -14.614], [-4.348, 9.861, -14.493], [-0.102, 7.704, -14.429], [-0.495, 5.515, -13.418], [-2.737, 11.61, -13.411], [-0.061, 2.409, -13.392], [2.19, 7.25, -13.245], [-2.514, 8.43, -13.238], [-4.47, 6.003, -13.114], [-3.597, 2.429, -12.668], [-5.308, 8.371, -12.668], [0.19, 8.427, -11.85], [-0.204, 4.029, -11.414], [-4.315, 4.305, -11.325], [2.364, 8.191, -10.676], [-1.993, 8.363, -10.713], [-6.558, 4.189, -10.502], [1.997, 4.144, -10.416], [-2.204, 4.17, -10.108], [-2.084, 10.424, -8.985], [2.104, 6.3, -8.903], [-2.086, 1.862, -8.86], [-6.221, 6.164, -8.844], [-2.017, 6.438, -8.858], [-4.192, 2.035, -7.302], [-4.125, 6.26, -7.282], [-4.127, 10.365, -7.294], [-0.004, 2.065, -7.264], [0.046, 6.26, -7.269], [-4.154, 4.154, -5.92], [-4.154, 8.308, -5.92], [0.0, 0.0, -5.92], [0.0, 4.154, -5.92], [0.0, 8.308, -5.92], [-6.231, 4.154, -4.557], [2.077, 4.154, -4.557], [2.077, 8.308, -4.557], [-2.077, 4.154, -4.557], [-2.077, 8.308, -4.557], [-2.077, 10.385, -2.96], [-6.231, 6.231, -2.96], [2.077, 6.231, -2.96], [-2.077, 2.077, -2.96], [-2.077, 6.231, -2.96], [-4.154, 2.077, -1.363], [-4.154, 6.231, -1.363], [-4.154, 10.385, -1.363], [0.0, 2.077, -1.363], [0.0, 6.231, -1.363], [-4.154, 4.154, 0.0], [-4.154, 8.308, 0.0], [0.0, 0.0, 0.0], [0.0, 4.154, 0.0], [0.0, 8.308, 0.0], [-6.231, 4.154, 1.363], [2.077, 4.154, 1.363], [2.077, 8.308, 1.363], [-2.077, 4.154, 1.363], [-2.077, 8.308, 1.363], [-2.077, 10.385, 2.96], [-6.231, 6.231, 2.96], [2.077, 6.231, 2.96], [-2.077, 2.077, 2.96], [-2.077, 6.231, 2.96], [-4.154, 2.077, 4.557], [-4.154, 6.231, 4.557], [-4.154, 10.385, 4.557], [0.0, 2.077, 4.557], [0.0, 6.231, 4.557], [-4.154, 4.154, 5.92], [-4.154, 8.308, 5.92], [0.0, 0.0, 5.92], [0.0, 4.154, 5.92], [0.0, 8.308, 5.92], [-6.268, 4.434, 7.378], [2.086, 4.018, 7.408], [2.094, 8.403, 7.228], [-2.07, 4.079, 7.281], [-2.069, 8.435, 7.219], [2.294, 6.286, 8.735], [-2.193, 6.275, 8.632], [-3.158, 10.4, 8.622], [-1.856, 2.038, 9.034], [-6.61, 4.472, 9.758], [-5.737, 6.989, 9.899], [-0.005, 9.389, 10.304], [-4.759, 3.498, 10.882], [0.998, 6.748, 10.991], [-2.736, 6.285, 11.104], [3.754, 8.556, 11.076], [-3.159, 9.316, 11.171], [-0.564, 3.478, 11.09], [1.158, 1.931, 12.216], [-1.019, 8.214, 12.257], [-4.665, 7.641, 12.3], [-2.944, 4.046, 12.328], [1.478, 9.424, 12.308], [-2.56, 11.644, 12.329], [3.225, 6.325, 12.328], [-0.541, 5.476, 12.397], [1.591, 4.406, 13.643], [-5.075, 5.184, 13.647], [1.09, 7.191, 13.73], [-0.945, 2.974, 13.647], [-0.494, 10.616, 13.695], [-2.987, 9.322, 13.754], [3.652, 8.604, 13.733], [-2.636, 6.437, 13.722], [1.137, 2.044, 15.024], [-2.583, 11.672, 15.065], [3.192, 6.175, 15.055], [-0.953, 8.255, 15.063], [-3.027, 4.078, 15.054], [-4.658, 7.52, 15.058], [-0.512, 5.426, 15.089], [1.575, 9.583, 15.075], [-3.006, 9.312, 16.458], [1.126, 7.181, 16.459], [-5.08, 5.143, 16.397], [-0.943, 3.045, 16.435], [1.565, 4.418, 16.418], [-2.609, 6.46, 16.459], [3.639, 8.555, 16.453], [-0.531, 10.618, 16.431], [3.226, 6.185, 17.815], [-0.95, 8.235, 17.821], [1.137, 2.016, 17.796], [-3.026, 4.08, 17.81], [-4.663, 7.524, 17.817], [-0.521, 5.428, 17.828], [-2.584, 11.686, 17.836], [1.549, 9.58, 17.832], [-2.988, 9.306, 19.242], [1.135, 7.182, 19.191], [-5.083, 5.163, 19.178], [-0.937, 3.046, 19.176], [1.568, 4.399, 19.176], [-2.602, 6.461, 19.22], [3.638, 8.576, 19.227], [-0.528, 10.629, 19.23]]}}], "notes_on_the_results": {"notes": ["the chemical potentials given are in the middle of the range that the two crystals allow; the search could add or remove atoms at those, as if from a reservoir, and the interface energy includes what that gained; had the two crystals been their only source, with pure elements left over, the same cells would give about 2.1 J/m², or less if those elements reacted in turn", "at electron barriers under 0.17 eV the Fermi level is inside r²SCAN's own conduction band, whose electrons may hold the barrier up", "the calculated gap is 0.2 to 0.4 eV narrower than the measured one"]}, "run_times": ["structure search with the learned potential PET-MAD, 7 runs (92 to 227 atoms): 719 to 1,446 s each on 16 vCPUs (AMD EPYC).", "r²SCAN relaxation in our DFT code, 2 runs (92 to 161 atoms): 115 to 566 s each on 16 vCPUs (AMD EPYC, Intel Xeon).", "r²SCAN single point in our DFT code (92 atoms): 361 s on 16 vCPUs (AMD EPYC).", "r²SCAN relaxation in our DFT code (216 atoms): 1,035 s on 60 vCPUs (AMD EPYC).", "r²SCAN single point in our DFT code, 2 runs (161 to 216 atoms): 223 to 239 s each on 60 vCPUs (AMD EPYC)."]}